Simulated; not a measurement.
{"formula": "Ag3OsCl2F6", "space_group": "C2/m", "property": "a calculation that gave no result", "of": {"calculation": "magnetocrystalline anisotropy", "settings": {"functional": "r2SCAN", "self-consistent": false}}, "method": {"name": "magnetocrystalline anisotropy, for the crystal as relaxed in r²SCAN", "program": "dft"}, "notes": ["The remaining notes are on the crystal's structure and ground state.", "With spin–orbit coupling a gap in r²SCAN is usually too narrow, so it needn't be nearer the real one than the gap without.", "The magnetic orders were compared without spin–orbit coupling, which is strong on Os, and can change which is lowest.", "r²SCAN can choose the wrong magnetic order, or give one to a crystal that really has none."], "caution": "The crystal's structure or ground state is in some doubt; see the notes after the results.", "structure": {"cell": {"a": 13.401, "b": 6.974, "c": 4.568, "beta": 92.09}, "sites": [["Ag", "2a", 0, 0, 0], ["Ag", "4f", 0.25, 0.25, 0.5], ["Os", "2d", 0, 0.5, 0.5], ["Cl", "4i", 0.1817, 0, 0.1661], ["F", "4i", 0.3865, 0, 0.7342], ["F", "8j", 0.063, 0.3045, 0.7277]], "relaxed_in": "r²SCAN", "starting_structure": "a calculated one from the Alexandria database"}, "ground_state": {"method": "r²SCAN", "program": "dft", "energy_above_hull_meV_per_atom": 4, "magnetic_order": "antiferromagnetic"}, "notes_on_the_results": {"notes": ["The anisotropy is not settled, since second variation couldn't be solved, and self-consistent runs alone aren't made for an order of so low a symmetry. The finest k-mesh has 30 points, with a smearing of 0.05 eV.", "The remaining notes are on the crystal's structure and ground state.", "Without a U, the gap in r²SCAN of a compound with moments on an open d shell can be several times too narrow."]}, "run_times": {"this_calculation": ["r²SCAN single point with force-theorem magnetic anisotropy, stopped by an error (24 atoms, 30 k-points, spin-polarised): 82 s on 16 vCPUs (Intel Xeon).", "r²SCAN single point (24 atoms, 30 k-points, spin-polarised): 27 s on 16 vCPUs (Intel Xeon).", "pymatgen, Ewald sums of magnetic dipoles: 1 s on 4 vCPUs (AMD EPYC).", "Together these used 29 vCPU-minutes."]}}